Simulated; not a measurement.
{"film": "amorphous In–Ga–Zn oxide (In:Ga:Zn = 4:2:3)", "defect": "one added H", "method": "Plane-wave PAW DFT in VASP 6.6.1, with the potentials In_d, Ga_d_GW, Zn, O and H, at 450 eV, in a periodic amorphous cell of about 72 metal atoms, made self-consistent at the one k-point (¼, ¼, ¼). Each run begins with a rough one in PBEsol, which in a charged cell gives a BRMIX warning, as it starts from neutral atoms. Every run is a single point at a structure that r²SCAN relaxed in our DFT code, in a cell that a learned potential had quenched. A defect's structure is a minimum from a search about one site. It needn't be the lowest there, nor its charge the stable one. The cell has one defect for about 100 O, and a uniform background cancels any charge. Its O are matched to the perfect film's by the least movement, which also names any vacant site, and a distance from the defect is from the nearest of that site and its H. r²SCAN and LAK are meta-GGAs, and HSE06 is a screened hybrid. A shift is a core electron's binding energy, as XPS sees it, less its element's mean in the perfect cell. An initial-state shift has no hole, and is that of the depth of r²SCAN's 1s level, for the metals too. A shift with the hole comes from the cost in total energy of taking an electron from one atom's O 1s, In 3d, Ga 2p or Zn 2p shell and out of the cell, while the valence electrons relax, without spin, and the atoms and the other core electrons are held. That cost less the 1s level's depth is set against its mean over eight O, or two atoms of that metal, drawn at random from the perfect cell, and the difference is added to the initial-state shift. A defect's cell is aligned with the perfect one on the levels of the half of the atoms that lie furthest from the defect. The atoms described are any hydroxyl's O, the nearest metal to any H on metal and, where electrons are trapped, the nearby metal or pair of metals whose spheres gain most s electrons in r²SCAN. Beside an H, those must also match the metals that hold the electrons in our DFT code. If that leaves no O or no metal, the most changed one is added, which is that within 4 Å whose 1s level the defect moves most, up or down. In, Ga and Zn count as bonded to O within 2.65, 2.35 and 2.5 Å, and to H within 2.45, 2.2 and 2.25, and H to O within 1.3.", "film's_making": "The film is modelled by 6 cubic, periodic and stoichiometric cells of 168 atoms, with no surface and no hydrogen of their own. A learned potential cooled each from a melt, at 10 K/ps from 1,900 to 700 K, at no pressure. 2 more of this film's cells were dropped for beginning to crystallise. r²SCAN relaxed the cells to zero pressure, though a cube keeps a shear stress of about 1 GPa, and aged them: it put a vacancy (neutral, and +2) or a proton at each O, or a hydride beside each metal atom, relaxed, undid that and relaxed again, and kept any form that was over 0.04 eV lower with no O–O or metal–metal bond. A wider search can still find lower ones. A sputtered or ALD film isn't made so, and its structure may differ.", "known_errors": "An initial-state shift can have the wrong sign beside a defect: in our first 450 or so defects, r²SCAN's hole added 0.4 to 1.0 eV at a hydroxyl, and took 0.3 to 1.0 eV from a metal with trapped electrons, 0.2 ± 0.1 from a hydride's metal and 0.1 ± 0.2 from an O beside a vacancy. Beside a charged defect that was alone, with no free carriers, the shifts would be roughly 0.2 eV higher for each positive charge and lower for each negative one, which can be 100% of them, and that isn't added. The few drawn atoms leave the zero of the shifts with a hole unsure by about 0.04 eV, or 8% of a shift of 0.5 eV. In five defects' cells, a cutoff of 600 eV or four k-points moved r²SCAN's shifts by at most 0.01 eV, or 2% of their mean size. Between gases, such shifts were within about 5% of those of PySCF with all electrons, though each metal had only two or three gases. No larger cell was tried, and no second code has repeated a film.", "lab_check": "Against hydroxyls' measured O 1s shifts in eight crystalline hydroxides and oxyhydroxides, r²SCAN's were 14% (0.16 eV) off on average, mostly too small, which passes our bar of 25%. LAK's and HSE06's were 12% off. In amorphous InGaZnO₄, ZnGa₂O₄ and ZnAl₂O₄, seven separations of O 1s from a metal's line, less the same in that metal's own oxide, were 92% (0.23 eV) off in r²SCAN, which misses that bar, though the sources themselves scatter by 0.1 to 0.3 eV. The shifts of metal–metal bonds in GaSe and InSe had the right sign and were 33% too small, but are too few for a test. No shift at a vacancy or a hydride was checked.", "series": "XPS shifts: added H atoms in amorphous In–Ga–Zn oxide (In:Ga:Zn = 4:2:3)", "cell": {"name": "cell 5, site 96", "atoms_with_no_defect": "In32 Ga16 Zn24 O96", "side_Å": 12.91, "film's_density_g/cm³": 6.04}, "charge": "−1", "hydrogen_is": "a hydroxyl", "atoms_within_4_Å_of_the_defect_or_described_below,_by_their_numbers_in_this_cell,_xyz_in_Å": "H 168: 0.00 0.00 0.00; O 114: -0.42 0.66 0.66; O 122: 0.30 -0.89 -1.15; Zn 68: -1.65 -1.30 -1.09; Zn 56: 0.33 0.42 -2.55; Ga 45: 2.02 -1.53 -0.91; In 19: 1.03 1.76 1.85; In 13: -1.61 2.22 -0.38; In 6: -1.81 -0.10 2.09; O 150: 0.07 2.19 -1.84; O 96: 1.91 -0.16 2.19; O 99: -2.44 0.61 -1.71; O 78: -2.81 -1.23 0.48; O 98: -0.81 -1.91 2.53; O 89: 2.55 2.06 0.29; O 73: -0.17 3.36 0.81; O 134: -3.08 1.44 0.87; O 107: 2.28 -2.65 0.58; In 16: 1.30 -2.18 2.57; O 76: -0.31 1.22 3.40; In 17: 3.77 0.32 -0.64; In 2: 1.77 3.24 -1.28; O 164: -1.60 -2.93 -2.04; O 127: -1.13 -0.20 -3.81", "about_this_form": ["Its H is bonded as at charge +1, and metals nearby trap the two further electrons. Except in Ga-rich films with no In, such forms nearly always lie over their site's form at +1 in HSE06, even with the Fermi level at the conduction edge."], "atoms": [{"line": "O 1s of atom 114", "is": "a hydroxyl's O", "neighbours_(and_how_many_O_each_metal_has)": "In at 2.14 Å (6 O), In at 2.18 Å (6 O), In at 2.22 Å (6 O); H at 1.020 Å", "from_the_defect_Å": 1.02, "in_the_perfect_film": "Zn at 2.00 Å (4 O), In at 2.14 Å (6 O), In at 2.21 Å (6 O), In at 2.23 Å (6 O)", "moved_from_there_Å": 0.32, "initial-state_shift_in_r²SCAN_eV": 0.4, "of_which_the_change_from_the_perfect_film_eV": 0.7, "shift_with_the_hole_eV": {"r²SCAN": 0.92, "LAK": 1.02, "HSE06": 0.92}}, {"line": "In 3d of atom 17", "is": "a metal with a share of the trapped electrons", "neighbours": "O at 2.13, 2.13, 2.22 and 2.31 Å; nearest metal Ga at 2.57 Å", "from_the_defect_Å": 3.84, "in_the_perfect_film": "O at 2.04, 2.07, 2.11, 2.19 and 2.23 Å; nearest metal Ga at 3.09 Å", "moved_from_there_Å": 0.16, "s_electrons_gained_in_r²SCAN": 0.14, "initial-state_shift_in_r²SCAN_eV": 0.12, "of_which_the_change_from_the_perfect_film_eV": 0.0, "shift_with_the_hole_eV": {"r²SCAN": -0.33, "LAK": -0.38, "HSE06": -0.38}}, {"line": "Ga 2p of atom 45", "is": "a metal with a share of the trapped electrons", "neighbours": "O at 1.85, 1.85 and 1.87 Å; nearest metal In at 2.57 Å", "from_the_defect_Å": 2.69, "in_the_perfect_film": "O at 1.81, 1.82, 1.84 and 1.97 Å; nearest metal Zn at 3.07 Å", "moved_from_there_Å": 0.77, "s_electrons_gained_in_r²SCAN": 0.08, "initial-state_shift_in_r²SCAN_eV": -0.07, "of_which_the_change_from_the_perfect_film_eV": -0.29, "shift_with_the_hole_eV": {"r²SCAN": -0.55, "LAK": -0.66, "HSE06": -0.58}}], "other_atoms_within_4_Å": {"columns": "the atom (and its neighbours), its distance from the defect in Å, its initial-state shift in r²SCAN, and the change in that from the perfect film, in eV", "rows": ["O 122 (GaZn2, was InGaZn) 1.48 0.17 0.01", "Zn 68 (4 O) 2.37 0.10 -0.56", "Zn 56 (4 O) 2.61 0.43 -0.05", "In 19 (6 O) 2.76 -0.05 -0.06", "In 13 (6 O) 2.77 0.10 0.11", "In 6 (6 O) 2.77 0.29 0.23", "O 150 (In3Zn) 2.86 0.77 0.05", "O 96 (In2Ga) 2.91 -0.54 -0.24", "O 99 (InGaZn2) 3.05 -0.08 -0.06", "O 78 (InGaZn2) 3.10 0.25 0.15", "O 98 (In2Ga) 3.27 -0.33 0.02", "O 89 (In3Ga) 3.29 0.52 -0.28", "O 73 (In2Ga) 3.46 0.19 -0.12", "O 134 (In2Zn2) 3.51 0.02 0.17", "O 107 (InGaZn2) 3.54 0.04 -0.19", "In 16 (6 O) 3.61 -0.28 -0.05", "O 76 (In2Zn2) 3.62 -0.07 -0.01", "In 2 (4 O) 3.91 0.49 -0.04", "O 164 (Zn3, was GaZn3) 3.91 -0.30 -1.71", "O 127 (Ga2Zn2) 3.98 0.36 -0.28"]}, "initial-state_shifts_in_r²SCAN_of_the_cell's_95_O_other_than_a_hydroxyl's": {"mean_change_from_the_perfect_film_of_the_13_within_4_Å_eV": -0.19, "greatest_eV": {"here": 0.77, "at_the_same_sites_in_the_perfect_film": 1.41}, "number_over_+0.8_eV": {"here": 0, "at_the_same_sites_in_the_perfect_film": 3}}, "rough_addition_to_the_shifts_beside_the_defect_if_it_were_alone,_with_no_background_or_free_carriers,_as_a_point_charge_in_the_film's_calculated_static_permittivity_eV": -0.2, "mean_seconds_for_one_hole_on_16_vCPUs,_with_the_last_two_starting_from_r²SCAN's_orbitals": {"the start in PBEsol": 237, "r²SCAN": 379, "LAK": 489, "HSE06": 2512}, "run_times": ["r²SCAN ground state, with core levels and field gradients, in VASP, 2 runs (168 to 169 atoms): 633 to 657 s each on 16 vCPUs (AMD EPYC, Intel Xeon).", "single points with a core hole in r²SCAN, then LAK, then HSE06, in VASP, 3 runs (169 atoms): 3,057 to 4,014 s each on 16 vCPUs (AMD EPYC, Intel Xeon).", "LAK ground state, with core levels and field gradients, in VASP (169 atoms): 787 s on 16 vCPUs (AMD EPYC).", "HSE06 ground state, with core levels and field gradients, in VASP (169 atoms): 3,766 s on 16 vCPUs (AMD EPYC)."]}